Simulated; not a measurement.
{"formula": "Ba2SrSeO6", "space_group": "Fm-3m", "property": "point defect", "of": {"defect": "interstitial Ba"}, "method": {"name": "HSE06 supercell at one k-point, with the atoms held where r²SCAN left them after a search in PBEsol, and corrected for its size", "program": "VASP 6.6.1, with our DFT code for the band gap and the permittivities, and pydefect 0.10.1 for the correction"}, "notes": ["Only its likeliest places were calculated, so a lower one may have been missed. Only the nearest neighbours are listed, so longer bonds may be left out.", "The remaining notes are on the crystal's structure and ground state.", "The gap in r²SCAN is typically 20 to 30% too narrow, by our tests."], "caution": "Some of these results are doubtful; see the notes after them.", "values": {"host_band_gap_eV": 4.57, "stable_charges": [2, 0], "further_charges_may_be_stable": true, "transition_levels": [{"charges": "+2/0", "above_valence_band_eV": 2.3, "below_conduction_band_eV": 2.26}]}, "structure": {"cell": {"a": 8.379}, "sites": [["Ba", "8c", 0.25, 0.25, 0.25], ["Sr", "4a", 0, 0, 0], ["Se", "4b", 0.5, 0.5, 0.5], ["O", "24e", 0.2838, 0, 0]], "relaxed_in": "r²SCAN", "starting_structure": "a calculated one from the Materials Project"}, "ground_state": {"method": "r²SCAN", "program": "our DFT code", "energy_above_hull_meV_per_atom": 0, "magnetic_order": "none"}, "notes_on_the_results": {"notes": ["Charges from +2 to 0 were calculated, in a supercell of 60 atoms whose images lie 10.3 Å apart. There, at one mean-value k-point, away from Γ, VASP relaxed 25 defect structures with PBEsol, and then, with r²SCAN, the best at each charge that the defect held. A relaxation stops, often at its first step in the second functional, once it is predicted to gain under 4 meV more in the first or 8 meV in the second, and that gain is counted. One that runs out of steps may have up to 50 meV left. The size correction (after Kumagai and Oba) uses a static permittivity of 16.8.", "VASP then ran HSE06 on three of the defect's structures and on the perfect cell, with the atoms held. Those are the states that were stable in r²SCAN or might become so, and the hybrid hasn't tested any other charge. The valence-band top is the perfect cell's highest level, moved by r²SCAN's step from its k-point to the true top, and the gap of 4.6 eV is HSE06's by our DFT code.", "As the Fermi level rises through the gap, the defect's charge goes from +2 to 0. (+2/0) lies 2.30 eV above the valence-band top and 2.26 eV below the conduction-band bottom. It takes more than one electron at once (negative U), and there the charge +1 lies 0.39 eV higher. No negative state was found to be stable in the gap.", "At a charge of +2, it has 5 O at 2.39 to 2.63 Å, and one Sr atom has moved 3.3 Å away from it. At a charge of 0, it has 5 O at 2.39 to 2.66 Å, and one Sr atom has moved 3.3 Å away from it.", "Where this defect's charge is +2 or +1, an atom has left its site, or a carrier lies some way off, so the defect has no clear centre. The size correction's point charge is then put at whichever of several places, among the defect's parts, makes the correction largest. One point charge describes so extended a defect only roughly, so those energies and their levels are less sure.", "No run was made at a negative charge, since the search stops where PBEsol shows no level of the defect's own for more electrons, so such a state isn't ruled out. At charges of +2 and 0, eleven of the structures began with this Ba exchanged with a nearby Sr or Se. Low-lying results were relaxed at neighbouring charges too. At least one of those runs didn't settle, or rearranged the whole cell, and is left out. The promising ones were relaxed with r²SCAN too, and were to count only where they lay over 0.05 eV below the best other structure. In VASP's runs with r²SCAN, those led to a lower structure than the rest of the search did, by 0.67 eV at +2, 1.04 eV at +1 and 1.10 eV at 0. At +2, +1 and 0 this Ba has taken the place of one Sr, and lies 0.27 to 0.31 Å from that site. So the defect is there really Ba on Sr's site, with an interstitial Sr 3.09 to 3.15 Å away. At +2 that Sr has 5 O at 2.27 to 2.44 Å. No barrier between the forms was calculated, so a higher one may persist, with other levels. Once this Ba has the site of one Sr or Se, and that atom lies about 4.0 Å away or more, the two are taken as separate defects, and aren't counted here. Those may together cost less.", "HSE06 often makes so wide a gap too narrow, by a few tenths of an eV or, in the widest, by over 2 eV, so levels may lie further from one edge or both than is given, and one just inside the true gap may be missed."], "on_the_method": {"known_error": "This sort of defect wasn't checked systematically, but donors' levels deeper than 0.1 eV were 0.3 eV from measured ones on average, and anion vacancies' 0.5 eV."}}, "run_times": {"this_property": ["Our DFT code, r²SCAN single point (10 atoms, 4×4×4 k-mesh): 4 s on 4 vCPUs (AMD EPYC 9R45).", "Our DFT code, HSE06 single point with band energies (10 atoms, 4×4×4 k-mesh, bands at 1 k-point): 20 s on 16 vCPUs (Intel Xeon).", "Our DFT code, r²SCAN single point with band energies (10 atoms, 5×5×5 k-mesh, bands at 4 k-points): 9 s on 4 vCPUs (Intel Xeon).", "Our DFT code, r²SCAN DFPT Γ-point phonons, permittivity and Born charges with their ground state (10 atoms, 4×4×4 k-mesh, further k-points of its own for the field's response): 54 s on 4 vCPUs (Intel Xeon Platinum 8488C).", "pydefect, finite-size charge corrections, 20 runs: 1 to 4 s each on 4 vCPUs, summing to 48 s.", "Its runs, timed or not, include those on the perfect crystal, and the semilocal search for the defect's structures."]}}